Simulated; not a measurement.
{"formula": "Sr6CaSn3N2", "space_group": "Cmmm", "property": "electric field gradients and quadrupole couplings", "method": {"name": "r²SCAN", "program": "dft", "known_error": "In our tests on 74 crystals, 83 quadrupole couplings of various elements lay typically 10% from the measured ones, and within 25% four times in five, though small ones can be far off."}, "notes": ["The gradients are for atoms at rest. Vzz is the tensor's principal value of largest size. A coupling is the size of eQVzz/h, for the isotope's tabulated quadrupole moment Q (Stone, IAEA, INDC(NDS)-0833, 2021). A site's number counts its element's sites in the structure's order.", "Spin–orbit coupling is left out, which can move the gradients at and beside Sn. In our tests it moved some heavy elements' by next to nothing, and Bi's in Bi₂Se₃ by over half."], "caution": "Some of these results are doubtful; see the notes after them.", "values": {"sites": {"Sr1": {"Vzz_1e21_V_per_m2": -10.2, "asymmetry": 0.32, "isotope": "87Sr", "quadrupole_coupling_size_MHz": 74.9, "highest_NQR_line_MHz": 12.4}, "Sr2": {"Vzz_1e21_V_per_m2": -18.4, "asymmetry": 0.03, "isotope": "87Sr", "quadrupole_coupling_size_MHz": 136, "highest_NQR_line_MHz": 22.6}, "Sr3": {"Vzz_1e21_V_per_m2": -16.6, "asymmetry": 0.18, "isotope": "87Sr", "quadrupole_coupling_size_MHz": 123, "highest_NQR_line_MHz": 20.4}, "Ca": {"Vzz_1e21_V_per_m2": -8.19, "asymmetry": 0.03, "isotope": "43Ca", "quadrupole_coupling_size_MHz": 8.08, "highest_NQR_line_MHz": 1.73}, "Sn1": {"Vzz_1e21_V_per_m2": -1.43, "asymmetry": 0.97}, "Sn2": {"Vzz_1e21_V_per_m2": -26.5, "asymmetry": 0.47}, "N": {"Vzz_1e21_V_per_m2": 0.74, "asymmetry": 0.32, "Vzz_axis": "along c (towards a neighbouring Sr)", "isotope": "14N", "quadrupole_coupling_size_MHz": 0.364, "highest_NQR_line_MHz": 0.302}}}, "structure": {"cell": {"a": 5.169, "b": 25.008, "c": 5.281}, "sites": [["Sr", "4i", 0, 0.1974, 0], ["Sr", "4i", 0, 0.4054, 0], ["Sr", "4j", 0, 0.0937, 0.5], ["Ca", "2a", 0, 0, 0], ["Sn", "2c", 0.5, 0, 0.5], ["Sn", "4j", 0, 0.2894, 0.5], ["N", "4i", 0, 0.1, 0]], "relaxed_in": "r²SCAN", "starting_structure": "a calculated one from the Open Quantum Materials Database"}, "ground_state": {"method": "r²SCAN", "program": "dft", "energy_above_hull_meV_per_atom": 8, "magnetic_order": "none"}, "notes_on_the_results": {"notes": ["By Löwdin's projections, N's p orbital along the axis of Vzz holds 1.40 electrons, and the two across it 1.43 each on average. These counts move charge from anions to cations, so they compare only between sites with like neighbours, and to about 0.03 electron. In our tests an imbalance of under 0.2 electron followed the gradient poorly.", "At Sr1, Sr2, Sr3, Ca, Sn1 and Sn2, a coarser mesh of k-points may change the gradient by up to a quarter, or by 0.04 × 10²¹ V/m² where it is small.", "Where the asymmetry is near 1, Vzz's sign and axis say little."]}, "run_times": {"this_property": ["r²SCAN single point with electric field gradients, 2 runs (12 atoms): 14 s (320 k-points) and 27 s (560 k-points) on 16 vCPUs (AMD EPYC).", "r²SCAN single point (12 atoms, 320 k-points): 15 s on 16 vCPUs (AMD EPYC).", "Together these used 15 vCPU-minutes."]}}